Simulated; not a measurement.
{"formula": "SrMgZn17", "space_group": "R3m", "property": "relaxed structure and formation energy", "method": {"name": "r²SCAN", "program": "dft", "known_error": "On alloys and other crystals with few anions or none in our tests, it missed measured formation enthalpies by 0.05 eV per atom and volumes by 1.5% on average. Its competing phases and elements may have used any of our builds. Put on one zero, their energies agreed within 0.13 meV per atom in nine of ten, but about one magnetic run in fifty ended in another state."}, "notes": ["A learned potential took the relaxation's first steps, and DFT finished it. No distortion of lower symmetry was looked for, except any that an order of spins or orbitals brings, so the crystal may be unstable against one.", "The hull is built from a list of measured and predicted phases of these elements, in the same method. Most of those were relaxed by a learned potential and then loosely by DFT, which in a few left the potential's cell as it was.", "The states at the Fermi level are averaged over about 0.1 eV.", "A label such as Zn1 counts that element's sites, in the structure's order.", "The formation energy is relative to fcc Sr (ferromagnetic in r²SCAN, unlike the real metal; the moments lower that metal by about 8 meV per Sr atom), hcp Mg and hcp Zn.", "Our list of phases has no other structure of this formula, so none was compared."], "structure": {"cell": {"a": 8.951, "c": 13.021}, "sites": [["Sr", "3a", 0, 0, 0.0001], ["Mg", "3a", 0, 0, 0.3082], ["Zn", "3a", 0, 0, 0.5523], ["Zn", "3a", 0, 0, 0.7543], ["Zn", "9b", 0.1675, 0.8325, 0.1455], ["Zn", "9b", 0.1706, 0.8294, 0.4961], ["Zn", "9b", 0.172, 0.828, 0.8392], ["Zn", "18c", 0.0385, 0.3665, 0.3266]], "relaxed_in": "r²SCAN", "before_relaxation": {"source": "a calculated one from the Alexandria database", "space_group": "R3m", "cell": {"a": 9.108, "c": 13.208}, "sites": [["Sr", "3a", 0, 0, 0], ["Mg", "3a", 0, 0, 0.3025], ["Zn", "3a", 0, 0, 0.5459], ["Zn", "3a", 0, 0, 0.7538], ["Zn", "9b", 0.1679, 0.8321, 0.1445], ["Zn", "9b", 0.1719, 0.8281, 0.4972], ["Zn", "9b", 0.1737, 0.8263, 0.8402], ["Zn", "18c", 0.0374, 0.3648, 0.3271]]}}, "values": {"formation_energy_eV_per_atom": -0.1, "energy_above_hull_meV_per_atom": 86, "cohesive_energy_eV_per_atom": 1.6, "band_gap_eV": 0.0, "states_at_fermi_level_per_eV_per_atom": 0.29, "unenhanced_sommerfeld_coefficient_mJ_per_K2_per_mol_of_atoms": 0.68, "density_g_per_cm3": 6.75, "volume_Å3_per_atom": 15.85, "magnetic_order": "none", "dimensions_of_bonding": 3, "is_polar": true, "nearest_neighbours_Å": {"Zn–Zn": 2.56, "Mg–Zn": 3.06, "Sr–Zn": 3.19}, "neighbours": {"Sr": "19 Zn at 3.19 to 3.39 Å", "Mg": "16 Zn at 3.06 to 3.40 Å", "Zn1": "13 Zn (1 at 2.63, 6 at 2.74 and 6 at 3.01 Å) and 1 Mg at 3.18 Å", "Zn2": "13 Zn at 2.63 to 2.93 Å and 1 Sr at 3.20 Å", "Zn3": "9 Zn at 2.58 to 2.74 Å, 1 Sr at 3.21 Å and 2 Mg at 3.35 and 3.40 Å [distorted icosahedron]", "Zn4": "10 Zn at 2.56 to 2.74 Å and 1 Sr at 3.36 Å", "Zn5": "9 Zn at 2.58 to 2.89 Å, 1 Mg at 3.06 Å and 2 Sr at 3.36 and 3.39 Å [distorted icosahedron]", "Zn6": "10 Zn at 2.56 to 3.01 Å, 1 Mg at 3.13 Å and 1 Sr at 3.19 Å"}, "lowest_mixture_of_other_formulas": [{"formula": "Sr4Zn51", "space_group": "R-3", "share_of_atoms": 0.724, "formation_energy_eV_per_atom": -0.219, "structure_is_from": "the Materials Project"}, {"formula": "Mg2Zn11", "space_group": "Pm-3", "share_of_atoms": 0.22, "formation_energy_eV_per_atom": -0.084, "structure_is_from": "the Materials Project"}, {"formula": "MgZn2", "space_group": "P6_3/mmc", "share_of_atoms": 0.056, "formation_energy_eV_per_atom": -0.165, "structure_is_from": "the Materials Project"}], "energy_above_that_mixture_meV_per_atom": 86}, "notes_on_the_results": {"notes": ["No lower state came from starting with parallel spins."]}, "run_times": {"relaxation_and_ground_state": ["The learned potential PET-MAD, first guess at the structure, which DFT may not use (19 atoms): 19 s on 4 vCPUs (AMD EPYC).", "r²SCAN single point, 2 runs (19 atoms): 41 s (112 k-points, light settings) and 50 s (32 k-points, spin-polarised) on 4 vCPUs (Intel Xeon).", "r²SCAN single point, 3 runs (19 atoms): from 14 s (112 k-points, spin-polarised, light settings) to 17 s (400 k-points) on 16 vCPUs (Intel Xeon), summing to 45 s.", "r²SCAN relaxation (19 atoms, 175 k-points, 4 steps): 10 s on 16 vCPUs (AMD EPYC).", "r²SCAN single point with band energies (19 atoms, 175 k-points, bands at 98 k-points): 36 s on 16 vCPUs (Intel Xeon).", "Together these used 32 vCPU-minutes."]}}